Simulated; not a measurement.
{"formula": "Ga4SnO8", "space_group": "C2/m", "property": "shifts of the vibrations at Γ with pressure", "method": {"name": "harmonic modes at Γ, from force constants by perturbation theory in r²SCAN, in cells with 2% less and more volume, with the shape and atoms relaxed", "program": "The DFT code, with our own scripts for the modes and their slopes", "known_error": "In our tests on 14 insulators without moments, half of 62 measured slopes, all under 10 cm⁻¹ per GPa, were met within 0.4, and nine in ten within 1.1."}, "notes": ["A Grüneisen parameter is −d ln ν/d ln V, and a slope is that times the frequency over the bulk modulus, both at zero pressure and 0 K.", "In our tests, two codes' Grüneisen parameters differed by up to 0.15 for lines above 170 cm⁻¹, and mostly by up to 0.4 for those from 90 to 150, and none under 90 was compared. For a line near 90 cm⁻¹ that pressure softens fast, they were −5.9 and −4.4.", "Polar modes are taken at their transverse frequencies.", "The cell's angles change too, so the axes' changes needn't add up to the volume's.", "The values leave out spin–orbit coupling.", "The remaining notes are on the crystal's structure and ground state.", "The gap in r²SCAN is typically 20 to 30% too narrow, by our tests."], "values": {"highest_mode_slope_cm-1_per_GPa": 5.4, "highest_mode_gruneisen_parameter": 1.09, "least_gruneisen_parameter_of_modes_from_50_cm-1": -0.81, "modes": [{"frequency_cm-1": 106, "symmetry": "Bg", "allowed_in": "Raman", "gruneisen_parameter": 1.7, "slope_cm-1_per_GPa": 1.1, "kinetic_energy_and_motion": "Ga 84%, O 16%"}, {"frequency_cm-1": 122, "symmetry": "Au", "allowed_in": "infrared", "gruneisen_parameter": -0.1, "slope_cm-1_per_GPa": -0.1, "kinetic_energy_and_motion": "Sn 62%, Ga 23%, O 15%"}, {"frequency_cm-1": 130, "symmetry": "Bu", "allowed_in": "infrared", "gruneisen_parameter": 0.4, "slope_cm-1_per_GPa": 0.3, "kinetic_energy_and_motion": "Sn 45%, Ga 40%"}, {"frequency_cm-1": 147, "symmetry": "Au", "allowed_in": "infrared", "gruneisen_parameter": 0.6, "slope_cm-1_per_GPa": 0.6, "kinetic_energy_and_motion": "Ga 88%"}, {"frequency_cm-1": 148, "symmetry": "Ag", "allowed_in": "Raman", "gruneisen_parameter": -0.1, "slope_cm-1_per_GPa": -0.1, "kinetic_energy_and_motion": "Ga 60%, O 40%"}, {"frequency_cm-1": 151, "symmetry": "Bg", "allowed_in": "Raman", "gruneisen_parameter": 1.2, "slope_cm-1_per_GPa": 1.2, "kinetic_energy_and_motion": "Ga 89%"}, {"frequency_cm-1": 155, "symmetry": "Ag", "allowed_in": "Raman", "gruneisen_parameter": 0.2, "slope_cm-1_per_GPa": 0.2, "kinetic_energy_and_motion": "Ga 84%, O 16%"}, {"frequency_cm-1": 199, "symmetry": "Bu", "allowed_in": "infrared", "gruneisen_parameter": 0.08, "slope_cm-1_per_GPa": 0.1, "kinetic_energy_and_motion": "Ga 51%, O 46%"}, {"frequency_cm-1": 218, "symmetry": "Ag", "allowed_in": "Raman", "gruneisen_parameter": -0.81, "slope_cm-1_per_GPa": -1.1, "kinetic_energy_and_motion": "Ga 56%, O 44%"}, {"frequency_cm-1": 219, "symmetry": "Bu", "allowed_in": "infrared", "gruneisen_parameter": -0.03, "slope_cm-1_per_GPa": 0.0, "kinetic_energy_and_motion": "O 67%, Sn 21%"}, {"frequency_cm-1": 243, "symmetry": "Ag", "allowed_in": "Raman", "gruneisen_parameter": 0.9, "slope_cm-1_per_GPa": 1.4, "kinetic_energy_and_motion": "Ga 56%, O 44%"}, {"frequency_cm-1": 243, "symmetry": "Bu", "allowed_in": "infrared", "gruneisen_parameter": 0.31, "slope_cm-1_per_GPa": 0.5, "kinetic_energy_and_motion": "Ga 40%, O 38%, Sn 22%"}, {"frequency_cm-1": 284, "symmetry": "Ag", "allowed_in": "Raman", "gruneisen_parameter": 1.05, "slope_cm-1_per_GPa": 1.9, "kinetic_energy_and_motion": "O 56%, Ga 44%"}, {"frequency_cm-1": 288, "symmetry": "Au", "allowed_in": "infrared", "gruneisen_parameter": 2.09, "slope_cm-1_per_GPa": 3.8, "kinetic_energy_and_motion": "O 90%; stretches Ga–O"}, {"frequency_cm-1": 320, "symmetry": "Bu", "allowed_in": "infrared", "gruneisen_parameter": 0.32, "slope_cm-1_per_GPa": 0.7, "kinetic_energy_and_motion": "O 46%, Ga 33%, Sn 21%"}, {"frequency_cm-1": 323, "symmetry": "Ag", "allowed_in": "Raman", "gruneisen_parameter": 1.53, "slope_cm-1_per_GPa": 3.1, "kinetic_energy_and_motion": "Ga 54%, O 46%"}, {"frequency_cm-1": 341, "symmetry": "Bu", "allowed_in": "infrared", "gruneisen_parameter": 1.63, "slope_cm-1_per_GPa": 3.5, "kinetic_energy_and_motion": "Ga 68%, O 20%"}, {"frequency_cm-1": 342, "symmetry": "Bg", "allowed_in": "Raman", "gruneisen_parameter": 1.48, "slope_cm-1_per_GPa": 3.2, "kinetic_energy_and_motion": "O 98%; stretches Ga–O"}, {"frequency_cm-1": 390, "symmetry": "Bu", "allowed_in": "infrared", "gruneisen_parameter": 1.2, "slope_cm-1_per_GPa": 3.0, "kinetic_energy_and_motion": "O 60%, Sn 23%, Ga 17%"}, {"frequency_cm-1": 419, "symmetry": "Ag", "allowed_in": "Raman", "gruneisen_parameter": 0.66, "slope_cm-1_per_GPa": 1.8, "kinetic_energy_and_motion": "O 79%, Ga 21%"}, {"frequency_cm-1": 440, "symmetry": "Bu", "allowed_in": "infrared", "gruneisen_parameter": 1.45, "slope_cm-1_per_GPa": 4.0, "kinetic_energy_and_motion": "O 89%; stretches Ga–O"}, {"frequency_cm-1": 442, "symmetry": "Bg", "allowed_in": "Raman", "gruneisen_parameter": 0.58, "slope_cm-1_per_GPa": 1.6, "kinetic_energy_and_motion": "O 98%"}, {"frequency_cm-1": 446, "symmetry": "Ag", "allowed_in": "Raman", "gruneisen_parameter": 1.36, "slope_cm-1_per_GPa": 3.9, "kinetic_energy_and_motion": "O 98%; stretches Ga–O"}, {"frequency_cm-1": 454, "symmetry": "Au", "allowed_in": "infrared", "gruneisen_parameter": 0.77, "slope_cm-1_per_GPa": 2.2, "kinetic_energy_and_motion": "O 82%"}, {"frequency_cm-1": 499, "symmetry": "Bg", "allowed_in": "Raman", "gruneisen_parameter": 1.16, "slope_cm-1_per_GPa": 3.7, "kinetic_energy_and_motion": "O 90%; stretches Ga–O"}, {"frequency_cm-1": 518, "symmetry": "Au", "allowed_in": "infrared", "gruneisen_parameter": 0.85, "slope_cm-1_per_GPa": 2.8, "kinetic_energy_and_motion": "O 91%; stretches Ga–O"}, {"frequency_cm-1": 563, "symmetry": "Bu", "allowed_in": "infrared", "gruneisen_parameter": 1.52, "slope_cm-1_per_GPa": 5.5, "kinetic_energy_and_motion": "O 89%; stretches Ga–O"}, {"frequency_cm-1": 584, "symmetry": "Ag", "allowed_in": "Raman", "gruneisen_parameter": 1.69, "slope_cm-1_per_GPa": 6.3, "kinetic_energy_and_motion": "O 93%; stretches Ga–O"}, {"frequency_cm-1": 628, "symmetry": "Bu", "allowed_in": "infrared", "gruneisen_parameter": 1.48, "slope_cm-1_per_GPa": 5.9, "kinetic_energy_and_motion": "O 91%; stretches Ga–O"}, {"frequency_cm-1": 636, "symmetry": "Ag", "allowed_in": "Raman", "gruneisen_parameter": 1.36, "slope_cm-1_per_GPa": 5.5, "kinetic_energy_and_motion": "O 92%; stretches Ga–O"}, {"frequency_cm-1": 681, "symmetry": "Bg", "allowed_in": "Raman", "gruneisen_parameter": 1.43, "slope_cm-1_per_GPa": 6.2, "kinetic_energy_and_motion": "O 86%; stretches Ga–O"}, {"frequency_cm-1": 685, "symmetry": "Au", "allowed_in": "infrared", "gruneisen_parameter": 1.41, "slope_cm-1_per_GPa": 6.2, "kinetic_energy_and_motion": "O 86%; stretches Ga–O"}, {"frequency_cm-1": 709, "symmetry": "Bu", "allowed_in": "infrared", "gruneisen_parameter": 1.0, "slope_cm-1_per_GPa": 4.5, "kinetic_energy_and_motion": "O 96%; stretches Ga–O"}, {"frequency_cm-1": 723, "symmetry": "Bu", "allowed_in": "infrared", "gruneisen_parameter": 1.51, "slope_cm-1_per_GPa": 6.9, "kinetic_energy_and_motion": "O 94%; stretches Ga–O"}, {"frequency_cm-1": 737, "symmetry": "Ag", "allowed_in": "Raman", "gruneisen_parameter": 0.91, "slope_cm-1_per_GPa": 4.3, "kinetic_energy_and_motion": "O 98%; stretches Ga–O"}, {"frequency_cm-1": 777, "symmetry": "Ag", "allowed_in": "Raman", "gruneisen_parameter": 1.09, "slope_cm-1_per_GPa": 5.4, "kinetic_energy_and_motion": "O 93%; stretches Ga–O"}], "bulk_modulus_GPa": 157, "percent_change_of_axes_for_1_percent_of_volume": {"a": 0.56, "b": 0.17, "c": 0.22}}, "structure": {"cell": {"a": 12.133, "b": 3.093, "c": 9.591, "beta": 123.43}, "sites": [["Ga", "4i", 0.2395, 0, 0.6335], ["Ga", "4i", 0.4649, 0, 0.2932], ["Sn", "2a", 0, 0, 0], ["O", "4i", 0.1037, 0, 0.6827], ["O", "4i", 0.172, 0, 0.2278], ["O", "4i", 0.3543, 0, 0.54], ["O", "4i", 0.4372, 0, 0.0834]], "relaxed_in": "r²SCAN", "starting_structure": "a calculated one from the Open Quantum Materials Database"}, "ground_state": {"method": "r²SCAN", "program": "dft", "energy_above_hull_meV_per_atom": 10, "magnetic_order": "none"}, "notes_on_the_results": {"notes": ["A separate calculation of its harmonic spectrum, by frozen waves, found no imaginary mode at its own wavevectors."]}, "run_times": {"this_property": ["r²SCAN relaxation in a fixed cell, 7 runs (13 atoms, 240 k-points): from 6 s (2 steps) to 37 s (4 steps) on 16 vCPUs, summing to 2.2 min.", "r²SCAN DFPT Γ-point phonons with their ground state, 3 runs (13 atoms, 108 k-points): 15 to 41 s each on 16 vCPUs, summing to 74 s.", "Together these used 55 vCPU-minutes."]}}